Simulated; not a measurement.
{"formula": "Hf", "space_group": "Fm-3m", "property": "optical response and colour of a metal", "method": {"name": "r²SCAN", "program": "dft", "known_error": "In our tests on 21 metals, its reflectance near 633 nm missed the measured one by 4 percentage points in the median, but by 19 to 28 in copper, TiN and AuAl₂, and in an earlier test by 38 in VN."}, "notes": ["The spectrum is that of independent particles, without local fields or spin–orbit coupling. The free electrons' damping isn't calculated, but taken as 0.1 eV. The transitions between bands are smeared by 0.1 eV, and their lifetimes, which would smooth peaks and dips, are left out.", "A reflectance is a flat surface's at normal incidence, and the colour is that of its mirror reflection in daylight. They and ε are means over polarisations. The film is free-standing and has that mean ε, and the sunlight is AM1.5G. The sphere is far smaller than the wavelength, and a value for a range is a mean over photon energy. The dip is the lowest clear local minimum from 390 to 750 nm, and its place is only rough.", "The lowest plasmon is taken as the first energy at which ε₁ rises through zero with an ε₂ under 2, or under 5 if that zero is sharp. The strongest peak of energy loss can lie far higher. Over 8 eV ε₁ often grazes zero, so the plasmon can be many eV wide, and another zero could have counted. Its energy hasn't been tested against measurement.", "The remaining notes are on the crystal's structure and ground state.", "A real form can lie above another if it is made at high pressure or temperature. DFT can also misrank two forms, as r²SCAN puts rutile above anatase, and hcp Co above bcc."], "structure": {"cell": {"a": 4.477}, "sites": [["Hf", "4a", 0, 0, 0]], "relaxed_in": "r²SCAN", "starting_structure": "a calculated one from the Alexandria database"}, "values": {"unscreened_plasma_energy_of_free_electrons_eV": 6.08, "lowest_plasmon_eV": 8.08, "interband_onset_eV": null, "reflectance_percent": {"450 nm": 42, "550 nm": 49, "633 nm": 61, "650 nm": 62}, "permittivity_at_633_nm": {"ε1": -7.3, "ε2": 14}, "dip_in_reflectance": {"wavelength_nm": 420, "reflectance_percent": 42}, "interband_ε2": {"0.5 eV": 8.8, "0.75 eV": 17, "1 eV": 25, "1.25 eV": 33, "1.5 eV": 23, "2 eV": 13, "3 eV": 12, "5 eV": 10}, "plasmonic_quality_−ε1/ε2_at_633_nm": 0.51, "colour_CIELAB": {"L*": 77, "a*": 6, "b*": 9, "C*": 11}, "sunlight_absorbed_by_an_opaque_piece_percent": 40, "daylight_through_a_10_nm_film_percent": 35, "absorption_of_a_small_sphere_in_water_um2_per_um3": {"400 to 700 nm": 20, "700 to 1350 nm": 5.2}, "mean_interband_ε2_from_800_to_2500_nm": 23}, "ground_state": {"method": "r²SCAN", "program": "dft", "energy_above_hull_meV_per_atom": 85, "magnetic_order": "none"}, "notes_on_the_results": {"notes": ["The mean ε₁ first rises through zero at 2.48 eV, but with an ε₂ of 11 that is too damped to count as a plasmon. The lowest zero that is sharp, or has little loss, is the plasmon at 8.08 eV.", "Up to 8 eV, the mean ε₂ of the transitions between bands has local peaks of 34 at 1.2 eV, 14 at 3.3 eV and 13 at 4.8 eV. It is already over 1 at 0.3 eV, the lowest energy that is looked at, so no onset is given. A clear window, in which it stays under 1 just above the plasmon, is looked for only where the plasmon lies under 5 eV.", "Between 0.5 and 5 eV, a small sphere of it in water absorbs with its most prominent peak at 4.50 eV, where its cross-section for each volume is 46 μm² per μm³ and ε is −0.24 + 9.3i. The sphere's plasmon needs ε₁ near −3.5 and a small ε₂.", "The remaining notes are on the crystal's structure and ground state.", "Another structure of this formula, a measured one (COD 1539076) in space group P6_3/mmc, lies 85 meV per atom below the crystal."]}, "run_times": {"this_property": ["r²SCAN single point with independent-particle optics (1 atom, 14×14×14 k-mesh, 27 bands, k·p interpolation between the k-points): 10 s on 4 vCPUs (AMD EPYC)."]}}